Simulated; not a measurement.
{"formula": "Sr2MgNi3Sn4", "space_group": "P-4m2", "property": "relaxed structure and formation energy", "method": {"name": "r²SCAN", "program": "dft", "known_error": "On alloys and other crystals with few anions or none in our tests, it missed measured formation enthalpies by 0.05 eV per atom and volumes by 1.5% on average. Its competing phases and elements may have used any of our builds. Put on one zero, their energies agreed within 0.13 meV per atom in nine of ten, but about one magnetic run in fifty ended in another state."}, "notes": ["A learned potential took the relaxation's first steps, and DFT finished it. No distortion of lower symmetry was looked for, except any that an order of spins or orbitals brings, so the crystal may be unstable against one.", "The values with spin–orbit coupling rest on a further run, with no atom moved. All the others leave it out.", "The hull is built from a list of measured and predicted phases of these elements, in the same method. Most of those were relaxed by a learned potential and then loosely by DFT, which in a few left the potential's cell as it was.", "In our tests the cohesive energies of 22 transition metals missed by 0.4 eV per atom on average, and a compound carries its elements' errors in proportion.", "The states at the Fermi level are averaged over about 0.1 eV.", "A label such as Ni1 counts that element's sites, in the structure's order.", "Our list of phases has no other structure of this formula, so none was compared.", "r²SCAN puts grey tin, the reference for Sn, about 0.1 eV per atom too far below white tin, the metal (against the real difference in Mehl et al., arXiv:2010.07168). So a metal's formation energy can be about 0.1 eV too high for each Sn atom, as our fit to measured intermetallics also finds, with a wide scatter. That changes its energy above the hull only where elemental Sn is a competing phase."], "values": {"formation_energy_eV_per_atom": -0.394, "energy_above_hull_meV_per_atom": 75, "cohesive_energy_eV_per_atom": 3.62, "band_gap_eV": 0.0, "states_at_fermi_level_per_eV_per_atom": 0.51, "unenhanced_sommerfeld_coefficient_mJ_per_K2_per_mol_of_atoms": 1.19, "density_g_per_cm3": 6.39, "volume_Å3_per_atom": 22.1, "magnetic_order": "none", "formation_energy_with_spin_orbit_eV_per_atom": -0.395, "band_gap_with_spin_orbit_eV": 0.0, "states_at_fermi_level_with_spin_orbit_per_eV_per_atom": 0.51, "dimensions_of_bonding": 3, "is_polar": false, "nearest_neighbours_Å": {"Ni–Sn": 2.56, "Mg–Sn": 2.76, "Sr–Sn": 3.4}, "neighbours": {"Sr": "8 Sn (4 at 3.40 and 4 at 3.49 Å), 6 Ni (4 at 3.48 and 2 at 3.57 Å) and 2 Mg at 3.57 Å", "Mg": "4 Sn at 2.76 Å, 4 Ni at 3.19 Å and 4 Sr at 3.57 Å", "Ni1": "4 Sn at 2.76 Å, 4 Mg at 3.19 Å and 4 Sr at 3.57 Å", "Ni2": "5 Sn (1 at 2.56 and 4 at 2.59 Å) and 4 Sr at 3.48 Å", "Sn1 and Sn2": "4 Ni at 2.59 Å, 4 Sn at 3.19 Å and 4 Sr at 3.49 Å [distorted cuboctahedron]", "Sn3": "3 Ni (1 at 2.56 and 2 at 2.76 Å), 2 Mg at 2.76 Å and 4 Sr at 3.40 Å"}, "lowest_mixture_of_other_formulas": [{"formula": "SrSn", "space_group": "Cmcm", "share_of_atoms": 0.4, "formation_energy_eV_per_atom": -0.795, "structure_is_from": "the Materials Project"}, {"formula": "Mg2Ni3Sn2", "space_group": "R3m", "share_of_atoms": 0.35, "formation_energy_eV_per_atom": -0.277, "structure_is_from": "OQMD"}, {"formula": "Ni3Sn2", "space_group": "Pnma", "share_of_atoms": 0.25, "formation_energy_eV_per_atom": -0.215, "structure_is_from": "the Materials Project"}], "energy_above_that_mixture_meV_per_atom": 75}, "structure": {"cell": {"a": 4.517, "c": 10.831}, "sites": [["Sr", "2g", 0, 0.5, 0.2547], ["Mg", "1a", 0, 0, 0], ["Ni", "1b", 0.5, 0.5, 0], ["Ni", "2g", 0, 0.5, 0.6174], ["Sn", "1c", 0.5, 0.5, 0.5], ["Sn", "1d", 0, 0, 0.5], ["Sn", "2g", 0, 0.5, 0.854]], "relaxed_in": "r²SCAN", "before_relaxation": {"source": "a calculated one from the Alexandria database", "space_group": "P-4m2", "cell": {"a": 4.549, "c": 10.919}, "sites": [["Sr", "2g", 0, 0.5, 0.2537], ["Mg", "1a", 0, 0, 0], ["Ni", "1b", 0.5, 0.5, 0], ["Ni", "2g", 0, 0.5, 0.6186], ["Sn", "1c", 0.5, 0.5, 0.5], ["Sn", "1d", 0, 0, 0.5], ["Sn", "2g", 0, 0.5, 0.8539]]}}, "notes_on_the_results": {"notes": ["The formation energy is relative to fcc Sr (ferromagnetic in r²SCAN, unlike the real metal; the moments lower that metal by about 8 meV per Sr atom), hcp Mg, ferromagnetic fcc Ni and grey Sn.", "No lower state came from starting with parallel or opposed spins."]}, "run_times": {"relaxation_and_ground_state": ["The learned potential PET-OMat, first guess at the structure, which DFT may not use (10 atoms): 7 s on 4 vCPUs (Intel Xeon).", "r²SCAN single point, 8 runs: from 16 s (10 atoms, 144 k-points, light settings) to 1.7 min (20 atoms, 72 k-points, spin-polarised, light settings) on 4 vCPUs (Intel Xeon), summing to 6.6 min.", "r²SCAN single point (20 atoms, 72 k-points, spin-polarised, light settings): 40 s on 16 vCPUs (Intel Xeon).", "r²SCAN relaxation (10 atoms, 192 k-points, 5 steps): 17 s on 16 vCPUs (Intel Xeon).", "r²SCAN single point with band energies (10 atoms, 196 k-points, bands at 121 k-points): 11 s on 16 vCPUs (AMD EPYC).", "r²SCAN single point with density of states (10 atoms, 147 k-points, 1,176-point k-mesh for the density of states): 14 s on 16 vCPUs (AMD EPYC).", "r²SCAN+SOC single point with density of states (10 atoms, 147 k-points, 1,176-point k-mesh for the density of states): 86 s on 16 vCPUs (Intel Xeon).", "Together these used 72 vCPU-minutes."]}}